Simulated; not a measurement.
{"formula": "Mg2GeS4", "space_group": "Pnma", "property": "point defect", "of": {"defect": "interstitial H"}, "method": {"name": "DD-RSH-CAM supercell at one k-point, with the atoms held where r²SCAN left them after a search in PBEsol, and corrected for its size", "program": "VASP 6.6.1, with our DFT code for the band gap and the permittivities, and pydefect 0.10.1 for the correction", "known_error": "Hydrogen's levels were 0.13 eV from measured ones on average in eight semiconductors, though in wide gaps it came out deep where a shallow state is also seen."}, "notes": ["Charges from +1 to −3 were calculated, in a supercell of 56 atoms whose images lie 9.6 Å apart. There, at one mean-value k-point, away from Γ, VASP relaxed 17 defect structures with PBEsol, and then, with r²SCAN, the best at each charge that the defect held. A relaxation stops, often at its first step in the second functional, once it is predicted to gain under 4 meV more in the first or 8 meV in the second, and that gain is counted. One that runs out of steps may have up to 50 meV left. The size correction (after Kumagai and Oba) uses a static permittivity of 8.8 to 10.0 by axis.", "A charge more negative than −1 would be unusual for this defect, and isn't counted. Its last electrons may be trapped on the host's atoms beside it.", "Only its likeliest places were calculated, so a lower one may have been missed. Only the nearest neighbours are listed, so longer bonds may be left out.", "The remaining notes are on the crystal's structure and ground state.", "The gap in r²SCAN is typically 20 to 30% too narrow, by our tests."], "caution": "Some of these results are doubtful; see the notes after them.", "values": {"host_band_gap_eV": 4.26, "stable_charges": [1, -1], "further_charges_may_be_stable": true, "transition_levels": [{"charges": "+1/-1", "above_valence_band_eV": 2.77, "below_conduction_band_eV": 1.49}]}, "structure": {"cell": {"a": 12.83, "b": 7.463, "c": 6.024}, "sites": [["Mg", "4a", 0, 0, 0], ["Mg", "4c", 0.2307, 0.25, 0.4957], ["Ge", "4c", 0.4107, 0.25, 0.913], ["S", "4c", 0.0685, 0.25, 0.744], ["S", "4c", 0.4075, 0.25, 0.2763], ["S", "8d", 0.167, 0.5179, 0.2492]], "relaxed_in": "r²SCAN", "starting_structure": "a calculated one from the Materials Project"}, "ground_state": {"method": "r²SCAN", "program": "our DFT code", "energy_above_hull_meV_per_atom": 0, "magnetic_order": "none"}, "notes_on_the_results": {"notes": ["VASP then ran DD-RSH-CAM on five of the defect's structures and on the perfect cell, with the atoms held. Those are the states that were stable in r²SCAN or might become so, and the hybrid hasn't tested any other charge. The valence-band top is the perfect cell's highest level, moved by r²SCAN's step from its k-point to the true top, and the gap of 4.3 eV is DD-RSH-CAM's by our DFT code. DD-RSH-CAM's share of exact exchange falls from 100% at short range to 20% at long range, which is the inverse of the crystal's electronic permittivity, and is half way between at 0.4 Å.", "As the Fermi level rises through the gap, the defect's charge seems to go from +1 to −1, then −3. (+1/−1) lies 2.77 eV above the valence-band top and 1.49 eV below the conduction-band bottom. It takes more than one electron at once (negative U), and there the charge 0 lies 0.33 eV higher. (−1/−3) isn't settled, and came out 4.01 eV above the valence-band top and 0.25 eV below the conduction-band bottom. It takes more than one electron at once (negative U), and there the charge −2 lies 0.35 eV higher.", "Counting from the valence-band top, the study from r²SCAN's energies, in HSE06's gap of 3.5 eV, has (+1/−1) at 2.29 eV. That puts (+1/−1) 1.20 eV below HSE06's conduction-band bottom.", "At a charge of +1, it has 1 S at 1.38 Å. At a charge of −1, it has 1 Ge at 1.58 Å. At a charge of −3, it has 1 Ge at 1.57 Å, and one S atom has moved 0.8 Å off its site.", "That near the conduction-band bottom, and at so high a charge, (−1/−3) may not lie in the gap at all, given the error of the correction for the cell's size."]}, "run_times": {"this_property": ["Our DFT code, r²SCAN DFPT permittivity and Born charges with their ground state (28 atoms, 36 k-points, further k-points of its own for the field's response): 74 s on 16 vCPUs (AMD EPYC).", "Our DFT code, RPA@r²SCAN dielectric matrix at one q-point with its ground state (28 atoms, 2 k-points, 2,406 empty bands, 100 eV screening cutoff): 3.1 min on 16 vCPUs (AMD EPYC).", "Our DFT code, DD-RSH-CAM single point (28 atoms, 18 k-points): 94 s on 32 vCPUs (AMD EPYC).", "Our DFT code, DD-RSH-CAM's screened stand-in single point with band energies (28 atoms, 18 k-points, bands at 1 k-point): 2.2 min on 32 vCPUs (AMD EPYC).", "Our DFT code, r²SCAN single point (28 atoms, 18 k-points): 12 s on 4 vCPUs (AMD EPYC).", "Our DFT code, HSE06 single point with band energies (28 atoms, 18 k-points, bands at 1 k-point): 98 s on 32 vCPUs (AMD EPYC).", "Our DFT code, r²SCAN single point with band energies (28 atoms, 32 k-points, bands at 4 k-points): 22 s on 4 vCPUs (AMD EPYC).", "Our DFT code, r²SCAN DFPT Γ-point phonons, permittivity and Born charges with their ground state (28 atoms, 36 k-points, further k-points of its own for the field's response): 2.9 min on 16 vCPUs (AMD EPYC).", "pydefect, finite-size charge corrections, 23 runs: 2 to 3 s each on 4 vCPUs (AMD EPYC), summing to 53 s.", "Its runs, timed or not, include those on the perfect crystal, and the semilocal search for the defect's structures."]}}